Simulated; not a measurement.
{"formula": "Ti3Fe8Ge", "space_group": "R3m", "property": "Bader charges", "method": {"name": "r²SCAN, with Bader's analysis of the density", "program": "our DFT code", "known_error": "In our tests on over 100 crystals, our DFT code's and VASP's mean charges of an element differed by 0.01 e in the median, and by about 0.3 e at most, in perchlorates, where our DFT code's match a calculation with all the electrons."}, "notes": ["Sites are numbered by element in the order of the structure's list, and are given only where an element's atoms differ by 0.05 e or more.", "A Bader charge is not an oxidation state: in a salt it's usually smaller, and in an alloy it also counts how the atoms share the space.", "Our own script averages the atoms' charges, and gives any maximum of the density on a bond between two like atoms of a non-metal or metalloid to those atoms.", "Electrons between the atoms, as in an electride, count as an atom's unless the density has a maximum there.", "The remaining notes are on the crystal's structure and ground state.", "r²SCAN puts the magnetic metals Cr, Fe and Co too low in energy beside many of their compounds, so one that has been made can seem unstable, most of all where that element is among its competing phases.", "r²SCAN can give a metal moments that are too large, or that the real one lacks, and can choose the wrong order."], "values": {"mean_charges_e": {"Ti": 1.3, "Fe": -0.43, "Ge": -0.5}, "charges_of_unlike_sites_e": {"Fe1": -0.25, "Fe2": -0.57, "Fe3": -0.47, "Fe4": -0.39}, "mean_basin_volumes_Å3": {"Ti": 10.7, "Fe": 13.5, "Ge": 17.7}}, "structure": {"cell": {"a": 4.816, "c": 23.599}, "sites": [["Ti", "3a", 0, 0, 0], ["Ti", "3a", 0, 0, 0.1272], ["Ti", "3a", 0, 0, 0.5046], ["Fe", "3a", 0, 0, 0.3141], ["Fe", "3a", 0, 0, 0.8141], ["Fe", "9b", 0.1666, 0.8334, 0.3977], ["Fe", "9b", 0.1672, 0.8328, 0.8972], ["Ge", "3a", 0, 0, 0.628]], "relaxed_in": "r²SCAN", "starting_structure": "a guess, made by putting other elements into a known structure and scaling its cell"}, "ground_state": {"method": "r²SCAN", "program": "our DFT code", "energy_above_hull_meV_per_atom": 91, "magnetic_order": "ferrimagnetic"}, "run_times": {"this_property": ["Our DFT code, r²SCAN single point with Bader charges (12 atoms, 500 k-points, spin-polarised): 64 s on 16 vCPUs (Intel Xeon)."]}}